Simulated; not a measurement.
{"formula": "RuP3O9", "space_group": "P-1", "property": "magnetic ground state among collinear orders", "method": {"name": "r²SCAN", "program": "our DFT code", "known_error": "On insulators without a U in our tests, it told rightly whether a magnet has a net moment or is an antiferromagnet in 124 of 135, missed measured ordered moments by 0.4 μB on average, and gave an order to 9 of 22 that really have none. Its competing phases and elements may have used any of our builds. Put on one zero, their energies agreed within 0.13 meV per atom in nine of ten, but about one magnetic run in fifty ended in another state."}, "notes": ["The moments are spins alone, and a site's is that within a sphere whose radius is about 0.4 of its atom's shortest bond. That holds only a third to three quarters of a 4d or 5d ion's spin.", "A label such as Ru1 counts that element's sites, in the structure's order."], "caution": "Some of these results are doubtful; see the notes after them.", "structure": {"cell": {"a": 5.049, "b": 7.046, "c": 10.404, "alpha": 98.75, "beta": 92.12, "gamma": 91.81}, "sites": [["Ru", "1a", 0, 0, 0], ["Ru", "1g", 0, 0.5, 0.5], ["P", "2i", 0.2417, 0.3059, 0.2316], ["P", "2i", 0.473, 0.0498, 0.8214], ["P", "2i", 0.4982, 0.3372, 0.642], ["O", "2i", 0.0915, 0.2943, 0.3519], ["O", "2i", 0.0887, 0.2635, 0.1038], ["O", "2i", 0.1837, 0.077, 0.8447], ["O", "2i", 0.2048, 0.363, 0.6274], ["O", "2i", 0.3343, 0.8767, 0.0693], ["O", "2i", 0.339, 0.6623, 0.4744], ["O", "2i", 0.383, 0.5112, 0.2371], ["O", "2i", 0.4608, 0.859, 0.3052], ["O", "2i", 0.4888, 0.1709, 0.2319]], "relaxed_in": "r²SCAN", "starting_structure": "a calculated one from the Materials Project"}, "values": {"magnetic_order": "ferrimagnetic", "kind_of_order_is_decided_in_this_method": true, "net_moment_μB_per_formula_unit": 0.0, "site_moments_μB": {"Ru1": 0.64, "Ru2": -0.64}, "list_of_orders": [{"order": "spins opposed in none of the Ru1–Ru1 pairs at 5.05 Å, all of the Ru1–Ru2 pairs at 5.82 Å, none at 6.71 Å and all of the Ru1–Ru1 pairs at 7.05 Å", "energy_meV_per_magnetic_atom": -3.0}, {"order": "the ground state's order (spins opposed in none of the Ru1–Ru1 pairs at 5.05 Å, all of the Ru1–Ru2 pairs at 5.82 Å, all at 6.71 Å and none of the Ru1–Ru1 pairs at 7.05 Å)", "energy_meV_per_magnetic_atom": -3.0}, {"order": "spins opposed in all of the Ru1–Ru1 pairs at 5.05 Å, all of the Ru1–Ru2 pairs at 5.82 Å, all at 6.71 Å and none of the Ru1–Ru1 pairs at 7.05 Å", "energy_meV_per_magnetic_atom": -2.9}, {"order": "parallel spins", "energy_meV_per_magnetic_atom": 0}]}, "ground_state": {"method": "r²SCAN", "program": "our DFT code", "energy_above_hull_meV_per_atom": 0}, "notes_on_the_results": {"notes": ["By their coarse meshes of k-points, the list's energies can be several meV off.", "Only estimates put some other structures of this formula higher, so one may still be lower. They rest on stored DFT results in VASP's r²SCAN and VASP's r²SCAN+rVV10, shifted by a fit to the scale of our DFT code's r²SCAN. Only the shift depends on structures that a learned potential relaxed.", "Its opposed Ru moments are equal, as in an antiferromagnet, and it counts as ferrimagnetic only because no symmetry relates their sites. Spins are parallel out to 5.05 Å, and opposed in all of the Ru1–Ru2 pairs at 5.82 Å and in all at 6.71 Å.", "No state is clearly lower than this one, of those found from 13 collinear starts. The list's distances and energies, per Ru, are from rougher runs with fewer k-points, on the structure relaxed from parallel spins. With the full k-points, and relaxed only where that promised a gain, this state lies 3.0 meV per Ru below parallel spins. Relaxing this order promised next to no gain, so its structure is the one to which the parallel start relaxed. The list leaves out further states, from −2.8 up.", "Without a U, the gap in r²SCAN of a compound with moments on an open d shell can be several times too narrow.", "The ground state leaves out spin–orbit coupling, which is strong on Ru, and can change or remove the moments, and with them the order and any gap."]}}